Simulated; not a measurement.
{"formula": "SrSiS3", "space_group": "C2/m", "property": "refractive index and optical absorption", "method": {"name": "r²SCAN by independent particles, moved to HSE06's gap, without excitons, local fields, phonons or spin–orbit coupling", "program": "dft", "known_error": "In our tests on 54 crystals with direct gaps over 1.2 eV, it missed the refractive index measured below the gap by 3% on average, while Abbe numbers were about a quarter too high, and absorption near the edge was often only half the measured."}, "notes": ["The onsets share the error of HSE06's gap. In our tests on 150 semiconductors to which it gave 1 to 4 eV, HSE06 missed the measured gap by 0.3 eV on average, and was up to about 1 eV too narrow in ionic ones.", "Coordinates of k are in the reciprocal axes of the conventional cell.", "The remaining notes are on the crystal's structure and ground state.", "The gap in r²SCAN is typically 20 to 30% too narrow, by our tests."], "values": {"refractive_index_at_long_wavelengths": 2.18, "electronic_permittivity": 4.75, "refractive_index_at_589_nm": 2.26, "refractive_index_at_589_nm_by_polarisation": {"at 29° from c": 2.16, "along b": 2.29, "at 32° from a": 2.31}, "birefringence_at_long_wavelengths": 0.127, "birefringence_at_589_nm": 0.148, "abbe_number": 22, "onset_of_direct_absorption_at_1_per_μm_eV": 4.09, "onset_above_band_gap_eV": 0.46, "onset_of_direct_absorption_at_10_per_μm_eV": 4.6, "direct_absorption_at_589_nm_per_μm": 0, "efficiency_of_an_ideal_solar_cell_0.5_μm_thick_by_direct_absorption_percent": 0.0}, "structure": {"cell": {"a": 11.305, "b": 8.831, "c": 4.744, "beta": 93.04}, "sites": [["Sr", "4i", 0.203, 0, 0.7487], ["Si", "4g", 0, 0.3315, 0], ["S", "4i", 0.4011, 0, 0.2268], ["S", "8j", 0.1263, 0.2081, 0.2345]], "relaxed_in": "r²SCAN", "starting_structure": "a calculated one from the Alexandria database"}, "ground_state": {"method": "r²SCAN", "program": "dft", "energy_above_hull_meV_per_atom": 41, "magnetic_order": "none"}, "notes_on_the_results": {"notes": ["Every transition is moved up by 0.63 eV, which makes the least direct gap 4.00 eV, as in HSE06. The band gap in HSE06 is 3.63 eV, and without phonons nothing is absorbed between the two.", "The transition across r²SCAN's least direct gap, at the zone-boundary point k = (0.5, 0.5, 0), is forbidden or nearly so: its Kane energy 2|p|²/m is under 0.01 eV. The first transition at that point whose mean Kane energy is 1 eV or more lies 0.62 eV higher.", "Some polarisation reaches 1 per μm at 4.05 eV, and at 4.33 eV all of them do, a spread of 0.28 eV. The first polarisation lies nearly perpendicular to the bc plane and the last at 8° from c, 86° apart.", "Up to 11 eV, the mean ε₂, smoothed, has a peak of 9.0 at 7.7 eV."]}, "run_times": {"this_property": ["HSE06 single point with band energies (10 atoms, 36 k-points, bands at 5 k-points): 15 s on 16 vCPUs (AMD EPYC).", "r²SCAN single point with independent-particle optics, 2 runs (10 atoms, 80 k-points): 11 s (1 k-point for the optics, 30 empty bands) and 3.9 min (55 empty bands) on 4 vCPUs (AMD EPYC).", "Together these used 20 vCPU-minutes."]}}